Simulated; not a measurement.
{"formula": "Ba3GeS5", "space_group": "Pnma", "property": "relaxed structure and ground state", "method": {"name": "r²SCAN+rVV10", "program": "dft", "in_general": "The crystal is relaxed with density functional theory in a plane-wave PAW code, using r²SCAN+rVV10, with spin. That is r²SCAN, a meta-GGA functional, with the nonlocal rVV10 term for dispersion forces. DFT starts from a learned potential's guess (PET-MAD or PET-OMat) where that lies near the starting structure, and from the starting structure too where the guess goes far. A few collinear magnetic orders are tried wherever a moment survives, and the relaxation keeps the starting symmetry unless such an order lowers it. All this is at 0 K, for perfectly ordered crystals, without zero-point energy, spin–orbit coupling or a Hubbard U."}, "values": {"volume_Å3_per_atom": 27.42, "density_g_per_cm3": 4.34, "formation_energy_eV_per_atom": -1.904, "cohesive_energy_eV_per_atom": 4.81, "band_gap_eV": 2.51, "least_direct_gap_eV": 2.6, "magnetic_order": "none"}, "structure": {"cell": {"a": 12.001, "b": 9.564, "c": 8.599}, "sites": [["Ba", "4c", 0.0203, 0.25, 0.1128], ["Ba", "8d", 0.182, 0.0179, 0.5761], ["Ge", "4c", 0.4008, 0.25, 0.8054], ["S", "4c", 0.2188, 0.25, 0.8493], ["S", "4c", 0.2657, 0.25, 0.3182], ["S", "4c", 0.4988, 0.25, 0.0201], ["S", "8d", 0.0557, 0.5593, 0.1801]], "relaxed_in": "r²SCAN+rVV10", "starting_structure": "a measured one from the Crystallography Open Database", "before_relaxation": {"space_group": "Pnma", "cell": {"a": 12.053, "b": 9.55, "c": 8.598}, "sites": [["Ba", "4c", 0.0215, 0.25, 0.1114], ["Ba", "8d", 0.1808, 0.0182, 0.5771], ["Ge", "4c", 0.4008, 0.25, 0.805], ["S", "4c", 0.2196, 0.25, 0.851], ["S", "4c", 0.2664, 0.25, 0.3186], ["S", "4c", 0.4972, 0.25, 0.0214], ["S", "8d", 0.0571, 0.5592, 0.1806]]}}, "measured": ["Measured at an unlisted temperature: a = 12.053 Å, b = 9.550 Å and c = 8.598 Å (Pan et al., Journal of Solid State Chemistry, 2014; COD 1562237). The relaxed volume is 0.3% smaller. In the measured cell, the relaxed fractional coordinates put every atom within 0.03 Å of its measured place."], "notes_on_the_results": {"notes": ["Relaxed Ba₃GeS₅: space group Pnma, 36 atoms in the primitive cell, 27.42 Å³ per atom, 4.34 g/cm³", "Neighbours: Ba1 has 8 S at 3.04 to 3.43 Å [BaS₈ triangular dodecahedron]. Ba2 has 9 S at 3.23 to 3.80 Å and 1 Ge at 3.60 Å. Ge has 4 S (2 at 2.18, 1 at 2.19 and 1 at 2.22 Å) [GeS₄ tetrahedron, angles 107 to 113°]. S1 and S3 have 1 Ge at 2.19 to 2.22 Å and 5 Ba at 3.17 to 3.43 Å. S2 has 6 Ba at 3.11 to 3.43 Å. S4 has 1 Ge at 2.18 Å and 5 Ba at 3.04 to 3.80 Å.", "Formation energy: −1.904 eV per atom, from bcc Ba (space group Im-3m), Ge (space group Fd-3m) and orthorhombic S₈ (space group Fddd).", "Magnetism: no moments survive from a start with parallel spins.", "Band gap (r²SCAN+rVV10): 2.51 eV, indirect, from Γ to a point near k = (0, 0, 0.42). The least direct gap is 2.60 eV, at a point near k = (0, 0, 0.32). Here k is in the reciprocal axes of the conventional cell."]}, "run_times": {"this_calculation": ["The learned potential PET-MAD, first guess at the structure, which DFT may not use (36 atoms): 13 s on 4 vCPUs (AMD EPYC).", "r²SCAN+rVV10 single point (36 atoms, 12 k-points, spin-polarised): 17 s on 16 vCPUs (Intel Xeon).", "r²SCAN+rVV10 single point (36 atoms, 54 k-points): 41 s on 4 vCPUs (Intel Xeon 6975P-C).", "r²SCAN+rVV10 relaxation (36 atoms, 12 k-points, 6 steps): 47 s on 4 vCPUs (Intel Xeon Gold 6455B).", "r²SCAN+rVV10 single point with band energies (36 atoms, 12 k-points, bands at 48 k-points): 28 s on 16 vCPUs (AMD EPYC).", "r²SCAN+rVV10 single point with band energies (36 atoms, 12 k-points, bands at 15 k-points): 3 s on one H100 GPU.", "r²SCAN+rVV10 single point with band energies (36 atoms, 12 k-points, bands at 7 k-points): 35 s on 4 vCPUs (Intel Xeon Platinum 8375C).", "Together these used 21 vCPU-minutes and 3 s of an H100."]}}